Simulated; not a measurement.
{"formula": "K2AuTaS4", "space_group": "Fddd", "property": "orbital make-up of the electronic states", "method": {"name": "r²SCAN+rVV10, with Löwdin's projections of the states", "program": "our DFT code", "known_error": "In our tests on 61 crystals, our DFT code and VASP agreed within 0.05 eV on a centre and 1 point on a share nine times in ten, but another choice of orbitals often changes a share by 10 to 60% of itself, and typically moves a centre by 0.1 eV, or by 0.3 for an early metal's d and 0.7 for a metal's p."}, "notes": ["Our DFT code projects the states on free atoms' orbitals, made orthogonal by Löwdin's method, and our own script averages over energy, so counts and shares are approximate.", "A shell's centre is the mean energy of the middle 80% of its filled states, over all its element's atoms, and its marks are the means around their 10% and 90% points. Its count includes its share of the bonds, so a formally empty shell has one too.", "Energies are from the valence-band top, and states are counted down to −12 eV, or −17 for K 3p, Ta 5d and S 3p. A shell may have gaps between its marks, so its centre is a mean and needn't be a level. Weight in a distant band can pull a mark far out, and the centre too.", "The shares of the highest filled and the lowest empty state are means over any states that are degenerate with them. Those within 0.3 eV can differ, since a flatter band nearby can outweigh that state.", "The rest of the states lies in shells that aren't named, such as most elements' outer s, or in no orbital, as between the atoms. At the lowest empty state it is so large that the named shells are a poor description. Most metals' empty p shells aren't projected on, so their neighbours' counts and shares take in part of that weight.", "These states are calculated without spin–orbit coupling, which would split Au 5d and Ta 5d.", "The remaining notes are on the crystal's structure and ground state.", "The gap in r²SCAN+rVV10 is typically 20 to 30% too narrow, by our tests."], "structure": {"origin_choice": 2, "cell": {"a": 5.795, "b": 13.072, "c": 22.484}, "sites": [["K", "16g", 0.125, 0.125, 0.443], ["Au", "8a", 0.125, 0.125, 0.125], ["Ta", "8b", 0.125, 0.125, 0.625], ["S", "32h", 0.0923, 0.2699, 0.9344]], "relaxed_in": "r²SCAN+rVV10", "starting_structure": "a calculated one, made by putting other elements into a structure from the Materials Project or the Crystallography Open Database and relaxing it with the learned potential PET-OMat"}, "values": {"filled_shells": {"K 3p": {"electrons_per_atom": 6.0, "centre_eV": -13.46, "lower_mark_eV": -13.6, "upper_mark_eV": -13.2}, "Au 5d": {"electrons_per_atom": 9.5, "centre_eV": -3.49, "lower_mark_eV": -4.8, "upper_mark_eV": -1.0}, "Ta 5d": {"electrons_per_atom": 3.8, "centre_eV": null, "lower_mark_eV": null, "upper_mark_eV": -1.7}, "S 3p": {"electrons_per_atom": 4.7, "centre_eV": -2.44, "lower_mark_eV": -4.5, "upper_mark_eV": -0.5}}, "shares_within_0.3_eV_of_the_valence_band_top_percent": {"S 3p": 76, "Au 5d": 20, "Ta 5d": 1, "the rest": 3}, "shares_within_0.3_eV_of_the_conduction_band_bottom_percent": {"Ta 5d": 49, "S 3p": 27, "Au 5d": 2, "the rest": 22}, "shares_of_the_highest_filled_state_percent": {"S 3p": 78, "Au 5d": 20, "the rest": 2}, "shares_of_the_lowest_empty_state_percent": {"S 3p": 19, "Ta 5d": 6, "the rest": 75}}, "ground_state": {"method": "r²SCAN+rVV10", "program": "our DFT code", "energy_above_hull_meV_per_atom": 36, "magnetic_order": "none"}, "notes_on_the_results": {"notes": ["Part of Ta 5d lies far down, among the s bands, which pull its lower mark down to −9.3 eV, and can pull its centre too, which comes out at −3.22 eV, so neither is given as a value.", "The highest energy at which K 3p holds most of the states is −13.36 eV, and the next band begins 0.25 eV above that."]}, "run_times": {"this_property": ["Our DFT code, r²SCAN+rVV10 single point with density of states (16 atoms, 5×5×5 k-mesh, 11×11×11 k-mesh for the density of states): 36 s on 16 vCPUs (AMD EPYC)."]}}